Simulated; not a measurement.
{"formula": "Mg2AuGa2", "space_group": "C2/m", "property": "orbital make-up of the electronic states", "method": {"name": "r²SCAN, with Löwdin's projections of the states", "program": "our DFT code", "known_error": "In our tests on 61 crystals, our DFT code and VASP agreed within 0.05 eV on a centre and 1 point on a share nine times in ten, but another choice of orbitals often changes a share by 10 to 60% of itself, and typically moves a centre by 0.1 eV, or by 0.3 for an early metal's d and 0.7 for a metal's p."}, "notes": ["Our DFT code projects the states on free atoms' orbitals, made orthogonal by Löwdin's method, and our own script averages over energy, so counts and shares are approximate.", "A shell's centre is the mean energy of the middle 80% of its filled states, over all its element's atoms, and its marks are the means around their 10% and 90% points. Its count includes its share of the bonds, so a formally empty shell has one too.", "Energies are from the Fermi level, and states are counted down to −12 eV, or −17 for Ga 4s and Ga 4p. A shell may have gaps between its marks, so its centre is a mean and needn't be a level. Weight in a distant band can pull a mark far out, and the centre too.", "Densities of states are of both spins, and are converged to about 5%, except beside narrow peaks and in dips. Those at the Fermi level are averaged over about 0.1 eV, so beside a steep edge they take in its tail.", "The rest of the states lies in shells that aren't named, such as most elements' outer s, or in no orbital, as between the atoms. Most metals' empty p shells aren't projected on, so their neighbours' counts and shares take in part of that weight.", "These states are calculated without spin–orbit coupling, which would split Au 5d."], "structure": {"cell": {"a": 12.749, "b": 3.643, "c": 8.478, "beta": 109.28}, "sites": [["Mg", "4i", 0.1446, 0, 0.4899], ["Mg", "4i", 0.1449, 0, 0.9064], ["Au", "4i", 0.2422, 0, 0.2437], ["Ga", "4i", 0.42, 0, 0.8457], ["Ga", "4i", 0.4593, 0, 0.3445]], "relaxed_in": "r²SCAN", "starting_structure": "a calculated one from the Alexandria database"}, "values": {"filled_shells": {"Au 5d": {"electrons_per_atom": 9.7, "centre_eV": -5.46, "lower_mark_eV": -6.2, "upper_mark_eV": -4.4}, "Ga 4s": {"electrons_per_atom": 1.3, "centre_eV": -6.61, "lower_mark_eV": -9.6, "upper_mark_eV": -1.9}, "Ga 4p": {"electrons_per_atom": 2.8, "centre_eV": -3.37, "lower_mark_eV": -7.5, "upper_mark_eV": -0.6}}, "states_at_the_fermi_level_per_eV_per_atom": 0.29, "mean_states_per_eV_per_atom_in_ranges_from_the_fermi_level": {"−1.5 to 0 eV": 0.33, "−0.3 to 0 eV": 0.3, "0 to 0.3 eV": 0.27, "0 to 1.5 eV": 0.27}, "shares_at_the_fermi_level_percent": {"Ga 4p": 54, "Ga 4s": 7, "Au 5d": 4, "the rest": 34}, "states_at_the_fermi_level_per_eV_per_atom_of_its_element": {"Au 5d": 0.058, "Ga 4s": 0.052, "Ga 4p": 0.39}}, "ground_state": {"method": "r²SCAN", "program": "our DFT code", "energy_above_hull_meV_per_atom": 22, "magnetic_order": "none"}, "notes_on_the_results": {"notes": ["Within 1.5 eV of the Fermi level the density of states, per eV and atom and averaged over about 0.1 eV, is highest (0.35) at −1.20 eV. Within 1.5 eV of the Fermi level it is lowest (0.24) at +1.30 eV."]}, "run_times": {"this_property": ["Our DFT code, r²SCAN single point with density of states (10 atoms, 500 k-points, 2,888-point k-mesh for the density of states): 49 s on 16 vCPUs (AMD EPYC)."]}}